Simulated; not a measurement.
{"formula": "Nb2O3", "space_group": "R-3", "property": "refractive index and optical absorption", "method": {"name": "r²SCAN by independent particles, moved to HSE06's gap, without excitons, local fields, phonons or spin–orbit coupling", "program": "dft", "known_error": "In our tests on 54 crystals with direct gaps over 1.2 eV, it missed the refractive index measured below the gap by 3% on average, while Abbe numbers were about a quarter too high, and absorption near the edge was often only half the measured."}, "notes": ["Coordinates of k are in the reciprocal axes of the conventional cell."], "caution": "Some of these results are doubtful; see the notes after them.", "values": {"refractive_index_at_long_wavelengths": 4.14, "electronic_permittivity": 17.1, "refractive_index_at_589_nm": 3.23, "refractive_index_at_589_nm_by_polarisation": {"across c": 3.24, "along c": 3.21}, "birefringence_at_long_wavelengths": 1.366, "birefringence_at_589_nm": 0.03, "abbe_number": null, "onset_of_direct_absorption_at_1_per_μm_eV": 0.62, "onset_above_band_gap_eV": 0.13, "onset_of_direct_absorption_at_10_per_μm_eV": 0.77, "direct_absorption_at_589_nm_per_μm": 22, "efficiency_of_an_ideal_solar_cell_0.5_μm_thick_by_direct_absorption_percent": 13.2}, "structure": {"cell": {"a": 8.071, "c": 14.522}, "sites": [["Nb", "6c", 0, 0, 0.2218], ["Nb", "18f", 0.0204, 0.2087, 0.4226], ["O", "18f", 0.0228, 0.202, 0.6757], ["O", "18f", 0.0813, 0.2402, 0.1636]], "relaxed_in": "r²SCAN", "starting_structure": "a guess, made by putting other elements into another crystal's structure, and relaxing or resizing it with learned potentials"}, "ground_state": {"method": "r²SCAN", "program": "dft", "energy_above_hull_meV_per_atom": 0, "magnetic_order": "none"}, "notes_on_the_results": {"notes": ["Every transition is moved up by 0.24 eV, which makes the least direct gap 0.62 eV, as in HSE06. The band gap in HSE06 is 0.49 eV, and without phonons nothing is absorbed between the two.", "The transition across r²SCAN's least direct gap, at a point near k = (0, 0.1, 0.2), is weak: its Kane energy 2|p|²/m is 0.18 eV, as a mean over polarisations (0.27 across c and 0.00 along c). The first transition at that point whose mean Kane energy is 1 eV or more lies 2.60 eV higher.", "Some polarisation reaches 1 per μm at 0.62 eV, and at 0.80 eV all of them do, a spread of 0.18 eV. By axis, it is first reached at 0.62 eV across c and 0.80 eV along c.", "Up to 8 eV, the mean ε₂, smoothed, has peaks of 24 at 1.0 eV, 7.6 at 3.3 eV and 9.7 at 5.3 eV.", "Light of 589 nm lies above the direct gap, so the index there is the real part of a complex one, which we haven't tested and which can change fast with the wavelength. The mean index doesn't rise from 656 nm to 486, where it is 3.19 and 2.89, so it has no Abbe number.", "Sunlight (AM1.5G) offers 66.8 mA/cm² above the band gap of 0.49 eV, of which a film 500 nm thick on a mirror, with no reflection at its front, absorbs 61.4. With only the radiative loss of a perfect absorber with that gap, a film's efficiency would be 13.2%.", "Where absorption is strong near so narrow a direct gap, a small error in that gap changes the index greatly, even at long wavelengths. So the index, the permittivity and any birefringence may be far off.", "The onsets share the error of HSE06's gap. In our tests on 27 semiconductors to which it gave under 1 eV, HSE06 missed the measured gap by 0.2 eV on average.", "The remaining notes are on the crystal's structure and ground state.", "In r²SCAN, a gap as narrow as this crystal's is often half the real one, or less."]}, "run_times": {"this_property": ["HSE06 single point with band energies, 2 runs (20 atoms, 4×4×4 k-mesh): 74 s (bands at 3 k-points) and 6.0 min (bands at 14 k-points) on 16 vCPUs (AMD EPYC).", "HSE06 single point (20 atoms, 4×4×4 k-mesh): 37 s on 16 vCPUs (AMD EPYC).", "r²SCAN single point with independent-particle optics, 2 runs (20 atoms, 162 k-points): 8 s (1 k-point for the optics, 64 empty bands) and 93 s (100 empty bands) on 16 vCPUs (AMD EPYC).", "Together these used 2.6 vCPU-hours."]}}